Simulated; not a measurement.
{"formula": "LaRh2Zn2", "space_group": "I4/mmm", "property": "plasma frequency and Fermi velocity", "method": {"name": "r²SCAN", "program": "The DFT code and BoltzTraP2 26.3.1", "known_error": "In our tests on 28 metals, its plasma frequencies missed the measured ones by 13% in the median and were mostly too high, most of all in the magnets Fe and FeSn, at 1.7 and 2.6 times the measured."}, "notes": ["BoltzTraP2 interpolated the bands from 210 irreducible k-points. The sums over the Fermi surface are at 300 K, without spin–orbit coupling. The plasma frequency is Drude's, unscreened. All electrons are taken to have one mean free path λ, which isn't calculated. Correlations that make electrons heavier are left out."], "values": {"plasma_frequency_eV": 4.09, "rms_fermi_velocity_1e5_m_per_s": 5.73, "resistivity_times_mean_free_path_1e-16_ohm_m2": 17.7, "lowest_plasma_frequency_eV": 3.64, "highest_plasma_frequency_eV": 4.87, "resistivity_times_mean_free_path_along_best_axis_1e-16_ohm_m2": 13.2, "resistivity_times_mean_free_path_along_worst_axis_1e-16_ohm_m2": 21.2}, "structure": {"cell": {"a": 4.469, "c": 9.228}, "sites": [["La", "2a", 0, 0, 0], ["Rh", "4d", 0, 0.5, 0.25], ["Zn", "4e", 0, 0, 0.3671]], "relaxed_in": "r²SCAN", "starting_structure": "a calculated one from the Alexandria database"}, "ground_state": {"method": "r²SCAN", "program": "dft", "energy_above_hull_meV_per_atom": 76, "magnetic_order": "none"}, "notes_on_the_results": {"notes": ["The plasma frequency is 3.64 eV in the ab plane and 4.87 along c, with a root mean square of 4.09. On their own k-mesh, these sums have 0.36 states per eV and atom at the Fermi level.", "The resistivity times λ is 21.2 × 10⁻¹⁶ Ω m² in the ab plane and 13.2 along c, with a harmonic mean of 17.7."]}, "run_times": {"this_property": ["r²SCAN single point with band energies, 3 runs (5 atoms, 600 k-points): from 25 s (bands at 89 k-points) to 36 s (bands at 210 k-points) on 4 vCPUs (Intel Xeon), summing to 89 s.", "BoltzTraP2, band interpolation and Boltzmann transport, 2 runs (5 atoms, 4 bands): 6 s (89 irreducible k-points) and 6 s (210 irreducible k-points) on 4 vCPUs (AMD EPYC).", "Together these used 6.7 vCPU-minutes."]}}